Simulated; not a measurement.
{"material": "amorphous Si₆₉Al₁₃Mg₁₀B₈ oxynitride with 7% N", "family": "silicate glasses and oxynitrides", "design": {"base": "Si", "second": "Al", "second_percent": 13, "third": "B", "third_percent": 8, "fourth": "Mg", "fourth_percent": 10, "nitrogen": 7}, "nominal_atomic_percent": {"Al": 4.75, "B": 2.93, "Mg": 3.66, "N": 4.44, "O": 58.99, "Si": 25.23}, "method": "One cell of this glass, which learned potentials quenched from the melt and DFT then relaxed. One cell's values scatter about the glass's. Springs kept the hot anions from pairing. So fast a quench leaves more disorder than a real glass has, and the composition may really crystallise or unmix. VASP then calculated the cells in r²SCAN+rVV10 at one k-point, without spin. A cell counts as relaxed if no force is over 0.15 eV/Å. A learned potential proposes how the ions follow a strain or a field, and directions in which it slides are pinned. That can leave one cell's modulus a fifth too high. The moduli are Voigt's averages, an upper bound. Neighbours are counted within 1.32 times the cation's usual distance to its three nearest anions, and their means are over the cations. The mean bond length averages each kind of bond's median. The formation energy is from the elements' crystals and molecules, whose runs had their own cutoff and k-meshes, with no correction. The electrons' responses are plain r²SCAN's. The spectrum is of independent electrons on a finer mesh, with the empty bands raised by HSE06's shift. Tauc's line is fitted where α is 30,000 to 200,000 per cm, and no gap is given where it ends well below the cells' lowest transitions. The index is at 633 nm, from ε∞ in a finite field, with that spectrum's dispersion.", "check_against_measurements": {"summary": "Against measurements on dense films and bulk glasses of oxides and oxynitrides, this method's mean error, and its root-mean-square error in a change, were: density 1% low and 5% (45 cases); Young's modulus 18% low and 21% (29 cases); index 1% high and 3% (34 cases); dielectric constant κ 3% low and 37% (76 cases); Tauc gap 13% low and 23% (31 cases, and 1 with no value). Over amorphous materials of all sorts, they were 1% high and 2% for 50 bond lengths, and 1% high and 13% for 53 coordination numbers. No formation energy or thermal conductivity was compared.", "properties": {"density": {"bar": "met", "least_change_taken_as_resolved": "12%"}, "Young's modulus": {"bar": "missed, with an error in a change of 21% (23% among films), against a bar of 11% and 64% for predicting no change", "least_change_taken_as_resolved": "26%"}, "refractive index": {"bar": "missed, with an error in a change of 4.1% among films, against a bar of 3.5% and 19% for predicting no change", "least_change_taken_as_resolved": "7%"}, "dielectric constant κ": {"bar": "missed, with an error in a change of 37% (45% among films), against a bar of 15% and 90% for predicting no change", "least_change_taken_as_resolved": "57%"}, "Tauc gap": {"bar": "missed, with an error in a change of 23%, against a bar of 9% and 39% for predicting no change", "least_change_taken_as_resolved": "26%"}, "mean bond length": {"bar": "missed, with an error in a change of 2.7% among films, against a bar of 2% and 22% for predicting no change", "least_change_taken_as_resolved": "4%"}, "mean coordination number": {"bar": "missed, with an error in a change of 13% (15% among films), against a bar of 10% and 69% for predicting no change", "least_change_taken_as_resolved": "17%"}}}, "atoms_in_the_cell": {"Al": 5, "B": 2, "Mg": 4, "N": 5, "O": 59, "Si": 26}, "density_g_per_cm3": 2.364, "youngs_modulus_gpa": 78.216, "mean_coordination": 4.054, "mean_bond_length_angstrom": 1.696, "formation_energy_ev_per_atom": -2.793, "static_dielectric_constant": 4.793, "refractive_index": 1.529, "tauc_gap_ev": 6.526, "bulk_modulus_gpa": 46.071, "shear_modulus_gpa": 32.133, "electronic_dielectric_constant": 2.306, "hse06_gap_between_levels_at_gamma_ev": 5.125, "failures": [], "structure_from_the_learned_potential": {"cubic_cell_side_angstrom": 11.241, "positions_angstrom": {"Al": [[4.544, 0.478, 1.347], [5.369, 0.063, 4.838], [3.845, 9.82, 6.801], [5.465, 8.0, 8.397], [2.691, 5.333, 5.604]], "B": [[4.731, 7.227, 5.658], [10.838, 7.857, 0.741]], "Mg": [[9.29, 6.108, 4.263], [1.235, 6.168, 10.808], [0.322, 5.205, 7.179], [10.961, 10.104, 2.703]], "N": [[6.198, 1.804, 4.924], [8.3, 7.784, 4.932], [8.787, 1.261, 5.852], [6.52, 3.24, 2.125], [4.686, 6.621, 1.915]], "O": [[10.301, 2.43, 3.853], [4.921, 10.478, 0.158], [8.03, 5.546, 7.944], [2.224, 4.844, 4.025], [9.591, 7.555, 7.56], [2.458, 3.281, 9.311], [4.26, 5.997, 5.701], [10.482, 6.513, 0.455], [10.887, 8.382, 5.449], [1.975, 1.421, 10.982], [4.282, 4.833, 8.548], [6.631, 1.636, 7.647], [1.435, 10.197, 3.401], [0.206, 4.251, 2.352], [5.459, 0.626, 2.889], [4.609, 8.116, 6.739], [2.889, 0.562, 1.923], [1.367, 6.449, 6.129], [5.426, 7.695, 4.533], [6.613, 10.06, 4.884], [2.199, 9.963, 7.308], [2.288, 8.107, 4.53], [1.537, 1.049, 8.405], [8.068, 1.24, 3.084], [9.898, 5.318, 5.971], [4.154, 2.474, 7.378], [3.844, 4.085, 1.603], [3.273, 5.775, 10.883], [9.256, 3.154, 1.523], [7.991, 5.443, 1.006], [2.67, 9.964, 10.298], [7.757, 3.623, 6.314], [5.333, 6.846, 9.648], [0.341, 10.112, 9.248], [3.928, 9.113, 2.713], [10.353, 8.595, 1.685], [5.528, 4.418, 10.921], [8.397, 4.7, 3.479], [2.255, 4.217, 6.887], [11.141, 11.214, 6.815], [0.702, 8.196, 11.079], [8.558, 7.006, 10.049], [9.405, 4.505, 10.377], [11.226, 2.667, 9.907], [0.223, 6.528, 3.729], [0.314, 1.65, 1.79], [10.024, 3.793, 7.888], [0.412, 5.264, 9.222], [6.623, 8.505, 2.718], [4.461, 0.666, 9.213], [7.129, 8.074, 8.04], [4.901, 0.021, 6.71], [8.983, 9.841, 6.565], [3.749, 10.263, 4.947], [0.708, 10.643, 0.708], [4.623, 9.476, 8.747], [10.023, 11.061, 4.319], [4.894, 1.938, 0.491], [1.907, 5.988, 1.647]], "Si": [[5.21, 3.407, 0.966], [8.013, 4.155, 2.059], [3.541, 5.662, 1.334], [9.754, 11.117, 6.033], [6.534, 1.865, 3.239], [4.21, 10.467, 9.98], [0.874, 7.466, 4.975], [9.222, 1.293, 4.193], [8.865, 4.568, 6.957], [1.537, 0.791, 1.148], [4.672, 5.452, 9.996], [1.014, 10.834, 7.919], [1.121, 9.75, 10.631], [2.788, 9.534, 3.813], [1.159, 5.363, 2.976], [5.077, 7.943, 2.71], [6.963, 8.606, 4.338], [10.578, 4.05, 9.406], [8.292, 7.07, 8.439], [3.305, 3.676, 8.006], [5.066, 1.212, 7.814], [9.034, 5.889, 11.119], [7.293, 2.07, 6.198], [1.47, 2.07, 9.635], [9.356, 8.332, 6.128], [10.624, 2.874, 2.326]]}}, "structure_relaxed_by_dft": {"cubic_cell_side_angstrom": 11.197, "positions_angstrom": {"Al": [[4.523, 0.45, 1.36], [5.336, 0.071, 4.823], [3.835, 9.772, 6.778], [5.464, 7.974, 8.353], [2.684, 5.289, 5.575]], "B": [[4.721, 7.191, 5.616], [10.779, 7.801, 0.742]], "Mg": [[9.266, 6.089, 4.234], [1.232, 6.148, 10.744], [0.328, 5.157, 7.14], [10.872, 10.016, 2.724]], "N": [[6.153, 1.81, 4.928], [8.283, 7.764, 4.912], [8.753, 1.274, 5.841], [6.466, 3.238, 2.122], [4.708, 6.59, 1.88]], "O": [[10.264, 2.444, 3.843], [4.908, 10.406, 0.176], [8.002, 5.543, 7.917], [2.2, 4.809, 4.001], [9.59, 7.532, 7.541], [2.48, 3.272, 9.309], [4.248, 5.963, 5.658], [10.447, 6.448, 0.459], [10.863, 8.376, 5.431], [1.981, 1.385, 10.953], [4.258, 4.856, 8.486], [6.617, 1.619, 7.649], [1.406, 10.127, 3.383], [0.195, 4.256, 2.305], [5.424, 0.625, 2.901], [4.608, 8.08, 6.7], [2.876, 0.533, 1.948], [1.369, 6.414, 6.103], [5.415, 7.671, 4.49], [6.589, 10.035, 4.871], [2.186, 9.899, 7.277], [2.31, 8.063, 4.511], [1.561, 1.048, 8.371], [8.019, 1.264, 3.087], [9.866, 5.301, 5.939], [4.154, 2.47, 7.361], [3.793, 4.072, 1.568], [3.264, 5.779, 10.818], [9.202, 3.141, 1.5], [7.932, 5.429, 1.006], [2.652, 9.903, 10.267], [7.702, 3.626, 6.295], [5.36, 6.825, 9.61], [0.323, 10.09, 9.214], [3.924, 9.08, 2.685], [10.276, 8.533, 1.682], [5.497, 4.377, 10.852], [8.38, 4.661, 3.475], [2.236, 4.179, 6.859], [11.115, 11.19, 6.77], [0.684, 8.15, 11.03], [8.536, 7.0, 10.021], [9.342, 4.478, 10.319], [11.194, 2.649, 9.878], [0.22, 6.519, 3.707], [0.308, 1.653, 1.783], [9.973, 3.755, 7.848], [0.408, 5.233, 9.177], [6.623, 8.502, 2.691], [4.441, 0.657, 9.199], [7.124, 8.073, 7.992], [4.874, 0.021, 6.693], [8.952, 9.814, 6.567], [3.731, 10.23, 4.923], [0.686, 10.588, 0.72], [4.596, 9.429, 8.709], [9.969, 11.022, 4.299], [4.857, 1.909, 0.497], [1.905, 5.996, 1.633]], "Si": [[5.167, 3.387, 0.953], [7.963, 4.138, 2.053], [3.532, 5.66, 1.312], [9.715, 11.087, 6.016], [6.483, 1.879, 3.244], [4.189, 10.41, 9.955], [0.884, 7.445, 4.957], [9.181, 1.31, 4.185], [8.826, 4.558, 6.926], [1.524, 0.77, 1.167], [4.665, 5.444, 9.944], [1.015, 10.795, 7.884], [1.098, 9.703, 10.594], [2.781, 9.494, 3.786], [1.15, 5.355, 2.948], [5.085, 7.913, 2.684], [6.955, 8.591, 4.314], [10.526, 4.02, 9.365], [8.28, 7.066, 8.413], [3.296, 3.668, 7.981], [5.051, 1.201, 7.803], [8.988, 5.859, 11.078], [7.255, 2.071, 6.195], [1.487, 2.057, 9.613], [9.332, 8.31, 6.111], [10.571, 2.876, 2.307]]}}, "run_times": ["melt and quench on the learned potential PET-MAD-S 1.6 (with VASP's single points, to correct its pressure), 6 runs (99 to 101 atoms): 6,330 to 10,276 s each on 4 vCPUs (AMD EPYC).", "r²SCAN+rVV10 relaxation in VASP, 6 runs (99 to 101 atoms): 267 to 481 s each on 16 vCPUs (AMD EPYC).", "r²SCAN response to a field in VASP, 4 runs (99 to 101 atoms): 1,280 to 1,515 s each on 16 vCPUs (AMD EPYC).", "r²SCAN response to a field in VASP (again, by damped steps, as the Born charges had missed their sum rule), 2 runs (99 to 101 atoms): 2,775 to 2,835 s each on 16 vCPUs (AMD EPYC).", "r²SCAN+rVV10 force constants in VASP, 4 runs (99 to 101 atoms): 654 to 792 s each on 16 vCPUs (AMD EPYC).", "r²SCAN+rVV10 elastic constants in VASP, 6 runs (99 to 101 atoms): 819 to 1,549 s each on 16 vCPUs (AMD EPYC).", "HSE06 levels in VASP, 4 runs (99 to 101 atoms): 111 to 176 s each on 16 vCPUs (AMD EPYC).", "r²SCAN optical spectrum in VASP, 4 runs (99 to 101 atoms): 425 to 658 s each on 16 vCPUs (AMD EPYC, Intel Xeon)."]}